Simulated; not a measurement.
{"formula": "Mn2NiPtSb2", "space_group": "R3m", "property": "magnetocrystalline anisotropy and orbital moments", "method": {"name": "r²SCAN with spin–orbit coupling, in the projected form, by second variation, summed by tetrahedra", "program": "dft", "known_error": "On 20 ferromagnetic metals in our tests, given their measured structures and orders, it had the measured easy direction for 16 and the anisotropy constant within a factor of two for 10, but another order can reverse its sign. r²SCAN has no unique form for spins that can tilt. On 60 random magnets with small cells, in the DFT code but with smearing, older PAW data and coarser k-meshes, the spin–orbit part in its multicollinear form, which we trust less, differed from the projected form's by a median of 21%, and had the other sign for 6. In the projected form, second variation came within 10% of self-consistent runs for 56 of the 58 of those that had both."}, "notes": ["The anisotropy field is 2K/M, the magnetic hardness is √(K/μ₀M²), and the bound on the energy product is for a coercivity as large as that field.", "With so heavy an element, second variation can be a third off a self-consistent result.", "The anisotropy is for 0 K, and includes the dipolar energy. We haven't tested the orbital moments against measurements.", "An element's sites are numbered as they come in the structure.", "The remaining notes are on the crystal's structure and ground state.", "r²SCAN can give a metal moments that are too large, or that the real one lacks, and can choose the wrong order.", "r²SCAN's large moments on Mn made several metals' volumes over 5% too large in our tests."], "values": {"anisotropy_constant_MJ_per_m3": 0.96, "anisotropy_energy_meV_per_magnetic_atom": 0.33, "easy_axis": "c", "direction_is_clear_of_the_k_point_error": true, "anisotropy_field_T": 2.8, "magnetic_hardness_parameter": 1.27, "bound_on_the_energy_product_kJ_per_m3": 147, "spin_magnetisation_T": 0.86, "orbital_moments_μB": {"spins along c": {"Mn1": 0.032, "Mn2": 0.022, "Ni": 0.014, "Pt": -0.006, "Sb1": -0.008, "Sb2": 0.008}, "spins along a": {"Mn1": 0.032, "Mn2": 0.026, "Ni": 0.007, "Pt": 0.005, "Sb1": 0.0, "Sb2": 0.003}}}, "structure": {"cell": {"a": 4.27, "c": 21.103}, "sites": [["Mn", "3a", 0, 0, 0], ["Mn", "3a", 0, 0, 0.4919], ["Ni", "3a", 0, 0, 0.1198], ["Pt", "3a", 0, 0, 0.6207], ["Sb", "3a", 0, 0, 0.2395], ["Sb", "3a", 0, 0, 0.7492]], "relaxed_in": "r²SCAN", "starting_structure": "a calculated one from the Materials Project"}, "ground_state": {"method": "r²SCAN", "program": "dft", "energy_above_hull_meV_per_atom": 11, "magnetic_order": "ferromagnetic"}, "notes_on_the_results": {"notes": ["Spin–orbit coupling is added to the collinear state by second variation. In r²SCAN the spin moments within atomic spheres are Mn1 3.97, Mn2 3.99, Ni 0.20, Pt 0.07, Sb1 −0.07, Sb2 −0.05 μB.", "The easy axis is c. Spins at right angles to it, along a, cost 0.332 meV per magnetic atom more, so K = 0.96 MJ/m³, to within about 0.14 from the k-points and how they are summed.", "In meV per magnetic atom, the energy along a less that along c is made of +0.317 from spin–orbit coupling in second variation with smearing, +0.016 from removing the smearing and −0.001 from the dipolar fields between the atoms (without a sample's shape). Half the change in each element's spin–orbit energy is Mn −0.059, Ni −0.012, Pt +0.120, Sb +0.231. That splits what two elements cause together equally between them, and would add up to the first part if second order were exact.", "Orbital moments are means over a site's atoms, projected on orthogonalised (Löwdin) atomic orbitals, in second variation, and positive where parallel to the atom's spin.", "The dipolar part is summed over the spin density of the run without spin–orbit coupling. It leaves out each atom's field on itself, taking an atom to be all the points that lie nearest to it.", "In its projected form, r²SCAN sees the spin density only along the direction that is being tested, so a tilt of the spins away from that direction has no exchange field.", "The finest k-mesh has 10,584 points. The directions' energies are summed on it by tetrahedra, which have no smearing but converge more slowly with the k-mesh. The density, the spin and orbital moments and the elements' shares have a Gaussian smearing of 0.1 eV. The PAW data and the cutoff, of 627 eV, are the defaults of the DFT code."]}, "run_times": {"this_property": ["r²SCAN single point (6 atoms, 392 k-points, spin-polarised): 28 s on 4 vCPUs (Intel Xeon).", "NumPy and SciPy, dipolar sum over the spin density: 3 s on 4 vCPUs (Intel Xeon).", "r²SCAN single point with force-theorem magnetic anisotropy, continued from the converged state, 3 runs (6 atoms, 392 k-points, spin-polarised): from 2.2 min to 15 min (10,584-point k-mesh for the non-self-consistent bands) on 4 vCPUs (Intel Xeon), summing to 24 min.", "Together these used 96 vCPU-minutes."]}}